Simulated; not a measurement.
{"formula": "MnFe4Ga", "space_group": "P-1", "property": "electric field gradients and quadrupole couplings", "method": {"name": "r²SCAN", "program": "dft", "known_error": "In our tests on 74 crystals, none a known magnet or with a U, 83 quadrupole couplings lay typically 10% from the measured ones, but small ones can be far off, and in four salts with nearly degenerate d orbitals Fe's Mössbauer splittings were mostly 1.6 to 3 times too large."}, "notes": ["The gradients are for atoms at rest. Vzz is the tensor's principal value of largest size. A coupling is the size of eQVzz/h, for the isotope's tabulated quadrupole moment Q (Stone, IAEA, INDC(NDS)-0833, 2021). A site's number counts its element's sites in the structure's order.", "The gradients are those of the magnetic state, whose order, uneven filling of the orbitals or slight distortion can give a site a gradient or an asymmetry that the structure's symmetry forbids. Where it makes a site's atoms differ, the largest is given. An NQR line leaves out the hyperfine field of that order, which would split it.", "The remaining notes are on the crystal's structure and ground state.", "r²SCAN puts the magnetic metals Cr, Fe and Co too low in energy beside many of their compounds, so one that has been made can seem unstable, most of all where that element is among its competing phases.", "r²SCAN can give a metal moments that are too large, or that the real one lacks, and can choose the wrong order."], "caution": "Some of these results are doubtful; see the notes after them.", "values": {"sites": {"Mn": {"Vzz_1e21_V_per_m2": 2.0, "asymmetry": 0.68, "isotope": "55Mn", "quadrupole_coupling_size_MHz": 16.0, "highest_NQR_line_MHz": 4.46}, "Fe1": {"Vzz_1e21_V_per_m2": 2.58, "asymmetry": 0.61}, "Fe2": {"Vzz_1e21_V_per_m2": -3.57, "asymmetry": 0.63}, "Fe3": {"Vzz_1e21_V_per_m2": 3.3, "asymmetry": 0.98}, "Fe4": {"Vzz_1e21_V_per_m2": 3.49, "asymmetry": 0.95}, "Ga": {"Vzz_1e21_V_per_m2": -1.17, "asymmetry": 0.62, "Vzz_axis": "at 44° to its shortest bond (to Fe)", "isotope": "69Ga", "quadrupole_coupling_size_MHz": 4.83, "highest_NQR_line_MHz": 2.57}}}, "structure": {"cell": {"a": 4.852, "b": 5.74, "c": 6.449, "alpha": 102.93, "beta": 110.39, "gamma": 106.95}, "sites": [["Mn", "2i", 0.2593, 0.2169, 0.0791], ["Fe", "2i", 0.2342, 0.3666, 0.7346], ["Fe", "2i", 0.2571, 0.6973, 0.0842], ["Fe", "2i", 0.2653, 0.5474, 0.4207], ["Fe", "2i", 0.261, 0.0355, 0.4119], ["Ga", "2i", 0.2276, 0.8672, 0.735]], "relaxed_in": "r²SCAN", "starting_structure": "a calculated one from the Alexandria database"}, "ground_state": {"method": "r²SCAN", "program": "dft", "energy_above_hull_meV_per_atom": 50, "magnetic_order": "ferromagnetic"}, "notes_on_the_results": {"notes": ["By Löwdin's projections, Ga's p orbital along the axis of Vzz holds 1.03 electrons, and the two across it 0.99 each on average. These counts move charge from anions to cations, so they compare only between sites with like neighbours, and to about 0.03 electron. In our tests an imbalance of under 0.2 electron followed the gradient poorly.", "At Mn, Fe1, Fe2, Fe3 and Fe4, a coarser mesh of k-points may change the gradient by up to a quarter, or by 0.04 × 10²¹ V/m² where it is small.", "Where the asymmetry is near 1, Vzz's sign and axis say little."]}, "run_times": {"this_property": ["r²SCAN single point with electric field gradients, 2 runs (12 atoms, spin-polarised): 2.1 min (640 k-points) and 3.5 min (1,300 k-points) on 16 vCPUs (AMD EPYC).", "r²SCAN single point (12 atoms, 640 k-points, spin-polarised): 2.3 min on 16 vCPUs (AMD EPYC).", "Together these used 2.1 vCPU-hours."]}}